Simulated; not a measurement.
{"formula": "Na3Sc2UTe6", "space_group": "C2/m", "property": "orbital make-up of the electronic states", "method": {"name": "r²SCAN+rVV10, with Löwdin's projections of the states", "program": "our DFT code", "known_error": "In our tests on 61 crystals, our DFT code and VASP agreed within 0.05 eV on a centre and 1 point on a share nine times in ten, but another choice of orbitals often changes a share by 10 to 60% of itself, and typically moves a centre by 0.1 eV, or by 0.3 for an early metal's d and 0.7 for a metal's p."}, "notes": ["Our DFT code projects the states on free atoms' orbitals, made orthogonal by Löwdin's method, and our own script averages over energy, so counts and shares are approximate.", "A shell's centre is the mean energy of the middle 80% of its filled states, over all its element's atoms, and its marks are the means around their 10% and 90% points. Its count includes its share of the bonds, so a formally empty shell has one too.", "Energies are from the valence-band top, and states are counted down to −12 eV, or −17 for Sc 3d, U 6d, Te 5s and Te 5p. A shell may have gaps between its marks, so its centre is a mean and needn't be a level. Weight in a distant band can pull a mark far out, and the centre too.", "In reality the 5f states of U are much changed by spin–orbit coupling and by correlation, which are left out, so their figures are only a rough guide.", "The shares of the highest filled and the lowest empty state are means over any states that are degenerate with them. Those within 0.3 eV can differ, since a flatter band nearby can outweigh that state.", "The rest of the states lies in shells that aren't named, such as most elements' outer s, or in no orbital, as between the atoms. Most metals' empty p shells aren't projected on, so their neighbours' counts and shares take in part of that weight.", "The d shells of Sc and U are wide enough to take in part of the neighbours' states, so their weight in the filled states can be too high.", "These states are calculated without spin–orbit coupling, which would split Te 5p.", "The remaining notes are on the crystal's structure and ground state.", "A partly filled 5f shell has several states in r²SCAN, and a calculation can end in one that is up to 0.1 eV per atom above the lowest, with another gap and another ranking of the magnetic orders.", "The ground state's moments on uranium are the spins alone, without the orbital moments that spin–orbit coupling brings. The real moments on uranium, and their order, may be quite different, or they may vanish.", "r²SCAN+rVV10 can choose the wrong magnetic order, or give one to a crystal that really has none."], "caution": "The crystal's structure or ground state is in some doubt; see the notes after the results.", "values": {"filled_shells": {"Sc 3d": {"electrons_per_atom": 1.6, "centre_eV": -2.91, "lower_mark_eV": null, "upper_mark_eV": -1.8}, "U 6d": {"electrons_per_atom": 2.1, "centre_eV": null, "lower_mark_eV": null, "upper_mark_eV": -2.2}, "U 5f": {"electrons_per_atom": 3.2, "centre_eV": -0.15, "lower_mark_eV": -1.6, "upper_mark_eV": 0.0}, "Te 5s": {"electrons_per_atom": 1.7, "centre_eV": -11.32, "lower_mark_eV": -11.8, "upper_mark_eV": -10.5}, "Te 5p": {"electrons_per_atom": 4.8, "centre_eV": -2.91, "lower_mark_eV": -4.2, "upper_mark_eV": -1.8}}, "shares_within_0.3_eV_of_the_valence_band_top_percent": {"U 5f": 92, "Sc 3d": 4, "Te 5p": 3, "the rest": 1}, "shares_within_0.3_eV_of_the_conduction_band_bottom_percent": {"Sc 3d": 64, "U 6d": 18, "Te 5p": 6, "U 5f": 2, "the rest": 9}, "shares_of_the_highest_filled_state_percent": {"U 5f": 90, "Te 5p": 6, "Sc 3d": 3, "U 6d": 1, "the rest": 1}, "shares_of_the_lowest_empty_state_percent": {"Sc 3d": 63, "U 6d": 21, "Te 5p": 5, "Te 5s": 1, "the rest": 10}}, "structure": {"cell": {"a": 7.481, "b": 12.964, "c": 7.823, "beta": 108.7}, "sites": [["Na", "2a", 0, 0, 0], ["Na", "4g", 0, 0.3396, 0], ["Sc", "4h", 0, 0.1678, 0.5], ["U", "2d", 0, 0.5, 0.5], ["Te", "4i", 0.2246, 0, 0.7285], ["Te", "8j", 0.2528, 0.3243, 0.7298]], "relaxed_in": "r²SCAN+rVV10", "starting_structure": "a calculated one from the Alexandria database"}, "ground_state": {"method": "r²SCAN+rVV10", "program": "our DFT code", "energy_above_hull_meV_per_atom": 10, "magnetic_order": "antiferromagnetic"}, "notes_on_the_results": {"notes": ["Part of U 6d lies far down, among the s bands, which pull its lower mark down to −11.4 eV, and can pull its centre too, which comes out at −4.14 eV, so neither is given as a value.", "Part of Sc 3d lies far down, among the s bands, which pull its lower mark down to −7.1 eV, so that isn't given as a value.", "The remaining notes are on the crystal's structure and ground state.", "The ground state's band edges weren't searched for again with spin–orbit coupling, so its gap with that may be too wide.", "In r²SCAN+rVV10, a gap as narrow as this crystal's is often half the real one, or less."]}, "run_times": {"this_property": ["Our DFT code, r²SCAN+rVV10 single point with density of states (24 atoms, 48 k-points, 320-point k-mesh for the density of states, spin-polarised): 8.6 min on 16 vCPUs (Intel Xeon)."]}}